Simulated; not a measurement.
{"formula": "Sr2AuTe", "space_group": "Cmcm", "property": "plasma frequency and Fermi velocity", "method": {"name": "r²SCAN+rVV10", "program": "The DFT code and BoltzTraP2 26.3.1", "known_error": "In our tests on 28 metals, its plasma frequencies missed the measured ones by 13% in the median and were mostly too high, most of all in the magnets Fe and FeSn, at 1.7 and 2.6 times the measured."}, "notes": ["BoltzTraP2 interpolated the bands from 983 irreducible k-points. The sums over the Fermi surface are at 300 K, without spin–orbit coupling. The plasma frequency is Drude's, unscreened. All electrons are taken to have one mean free path λ, which isn't calculated. Correlations that make electrons heavier are left out."], "structure": {"cell": {"a": 4.525, "b": 25.039, "c": 4.711}, "sites": [["Sr", "4c", 0, 0.0601, 0.25], ["Sr", "4c", 0, 0.3232, 0.25], ["Au", "4c", 0, 0.4648, 0.25], ["Te", "4c", 0, 0.1893, 0.25]], "relaxed_in": "r²SCAN+rVV10", "starting_structure": "a calculated one from the Alexandria database"}, "values": {"plasma_frequency_eV": 2.84, "rms_fermi_velocity_1e5_m_per_s": 4.9, "resistivity_times_mean_free_path_1e-16_ohm_m2": 32.8, "lowest_plasma_frequency_eV": 0.83, "highest_plasma_frequency_eV": 3.65, "resistivity_times_mean_free_path_along_best_axis_1e-16_ohm_m2": 20.9, "resistivity_times_mean_free_path_along_worst_axis_1e-16_ohm_m2": 270}, "ground_state": {"method": "r²SCAN+rVV10", "program": "dft", "energy_above_hull_meV_per_atom": 91, "magnetic_order": "none"}, "notes_on_the_results": {"notes": ["The plasma frequency is 3.65 eV along c, 3.19 along a and 0.83 along b, with a root mean square of 2.84. On their own k-mesh, these sums have 0.43 states per eV and atom at the Fermi level.", "The resistivity times λ is 20.9 × 10⁻¹⁶ Ω m² along c, 25.0 along a and 270 along b, with a harmonic mean of 32.8."]}, "run_times": {"this_property": ["r²SCAN+rVV10 single point with band energies, 7 runs (8 atoms, 243 k-points): from 8 s (bands at 68 k-points) to 26 s (bands at 320 k-points) on 16 vCPUs (AMD EPYC), summing to 1.8 min.", "BoltzTraP2, band interpolation and Boltzmann transport, 4 runs (8 atoms, 4 bands): from 5 s (68 irreducible k-points) to 10 s (983 irreducible k-points) on 4 vCPUs (AMD EPYC), summing to 26 s.", "Together these used 30 vCPU-minutes."]}}